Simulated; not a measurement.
{"formula": "Ca6Au5Bi", "space_group": "Cmmm", "property": "relaxed structure and formation energy", "method": {"name": "r²SCAN", "program": "dft", "known_error": "On alloys and other crystals with few anions or none in our tests, it missed measured formation enthalpies by 0.05 eV per atom and volumes by 1.5% on average. Its competing phases and elements may have used any of our builds. Put on one zero, their energies agreed within 0.13 meV per atom in nine of ten, but about one magnetic run in fifty ended in another state."}, "notes": ["A learned potential took the relaxation's first steps, and DFT finished it. No distortion of lower symmetry was looked for, except any that an order of spins or orbitals brings, so the crystal may be unstable against one.", "The values with spin–orbit coupling rest on a further run, with no atom moved. All the others leave it out.", "The hull is built from a list of measured and predicted phases of these elements, in the same method. Most of those were relaxed by a learned potential and then loosely by DFT, which in a few left the potential's cell as it was.", "In our tests the cohesive energies of 22 transition metals missed by 0.4 eV per atom on average, and a compound carries its elements' errors in proportion.", "Without spin–orbit coupling, which lowers free atoms of Tl, Pb, Bi and Po, the cohesive energy is too high.", "The states at the Fermi level are averaged over about 0.1 eV.", "A label such as Ca1 counts that element's sites, in the structure's order.", "The formation energy is relative to fcc Ca, fcc Au and rhombohedral Bi.", "Our list of phases has no other structure of this formula, so none was compared."], "structure": {"cell": {"a": 5.134, "b": 15.578, "c": 7.406}, "sites": [["Ca", "4k", 0, 0, 0.2371], ["Ca", "8n", 0, 0.3298, 0.2427], ["Au", "2b", 0.5, 0, 0], ["Au", "4i", 0, 0.1657, 0], ["Au", "4j", 0, 0.1717, 0.5], ["Bi", "2c", 0.5, 0, 0.5]], "relaxed_in": "r²SCAN", "before_relaxation": {"source": "a calculated one from the Alexandria database", "space_group": "Cmmm", "cell": {"a": 5.161, "b": 15.69, "c": 7.493}, "sites": [["Ca", "4k", 0, 0, 0.238], ["Ca", "8n", 0, 0.3296, 0.2439], ["Au", "2b", 0.5, 0, 0], ["Au", "4i", 0, 0.1659, 0], ["Au", "4j", 0, 0.1702, 0.5], ["Bi", "2c", 0.5, 0, 0.5]]}}, "values": {"formation_energy_eV_per_atom": -0.843, "energy_above_hull_meV_per_atom": 52, "cohesive_energy_eV_per_atom": 3.5, "band_gap_eV": 0.0, "states_at_fermi_level_per_eV_per_atom": 0.48, "unenhanced_sommerfeld_coefficient_mJ_per_K2_per_mol_of_atoms": 1.12, "density_g_per_cm3": 8.04, "volume_Å3_per_atom": 24.68, "magnetic_order": "none", "formation_energy_with_spin_orbit_eV_per_atom": -0.84, "band_gap_with_spin_orbit_eV": 0.0, "states_at_fermi_level_with_spin_orbit_per_eV_per_atom": 0.38, "dimensions_of_bonding": 3, "is_polar": false, "nearest_neighbours_Å": {"Ca–Au": 3.11, "Ca–Bi": 3.22}, "neighbours": {"Ca1": "6 Au (2 at 3.11, 2 at 3.12 and 2 at 3.31 Å), 2 Bi at 3.22 Å and 5 Ca (1 at 3.51 and 4 at 3.69 Å)", "Ca2": "7 Au at 3.11 to 3.20 Å, 1 Bi at 3.27 Å and 5 Ca (2 at 3.57, 1 at 3.60 and 2 at 3.69 Å)", "Au1": "8 Ca (4 at 3.11 and 4 at 3.20 Å), 4 Au at 3.64 Å and 2 Bi at 3.70 Å", "Au2": "8 Ca (4 at 3.12 and 4 at 3.13 Å) [cube]", "Au3": "8 Ca (2 at 3.11, 4 at 3.20 and 2 at 3.31 Å), 4 Au (2 at 3.54 and 2 at 3.70 Å) and 2 Bi at 3.71 Å", "Bi": "8 Ca (4 at 3.22 and 4 at 3.27 Å) and 6 Au (2 at 3.70 and 4 at 3.71 Å)"}, "lowest_mixture_of_other_formulas": [{"formula": "CaAu", "space_group": "P2_1/m", "share_of_atoms": 0.593, "formation_energy_eV_per_atom": -0.853, "structure_is_by_analogy": true}, {"formula": "Ca5AuBi3", "space_group": "Cmc2_1", "share_of_atoms": 0.25, "formation_energy_eV_per_atom": -1.043, "structure_is_from": "our own calculations"}, {"formula": "Ca7Au10", "space_group": "Cmce", "share_of_atoms": 0.157, "formation_energy_eV_per_atom": -0.817, "structure_is_by_analogy": true}], "energy_above_that_mixture_meV_per_atom": 52}, "notes_on_the_results": {"notes": ["The relaxed crystal is itself among the listed phases, one from Alexandria.", "No lower state came from starting with parallel spins."]}, "run_times": {"relaxation_and_ground_state": ["The learned potential PET-MAD, first guess at the structure, which DFT may not use (12 atoms): 12 s on 4 vCPUs (Intel Xeon).", "r²SCAN single point, 2 runs (12 atoms): 17 s (144 k-points, light settings) and 20 s (45 k-points, spin-polarised) on 4 vCPUs (AMD EPYC).", "r²SCAN single point, 3 runs (12 atoms): from 8 s (144 k-points, spin-polarised, light settings) to 13 s (320 k-points) on 16 vCPUs (AMD EPYC), summing to 30 s.", "r²SCAN relaxation, 2 runs (12 atoms, 4 steps): 11 s (144 k-points) and 16 s (320 k-points) on 16 vCPUs.", "r²SCAN single point with band energies (12 atoms, 160 k-points, bands at 134 k-points): 20 s on 16 vCPUs (AMD EPYC).", "r²SCAN single point with density of states (12 atoms, 72 k-points, 576-point k-mesh for the density of states): 18 s on 16 vCPUs (AMD EPYC).", "r²SCAN+SOC single point with density of states (12 atoms, 72 k-points, 576-point k-mesh for the density of states): 30 s on 16 vCPUs (AMD EPYC).", "Together these used 37 vCPU-minutes."]}}